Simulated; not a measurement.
{"formula": "Ta2Be", "space_group": "I4/mcm", "property": "orbital make-up of the electronic states", "method": {"name": "r²SCAN, with Löwdin's projections of the states", "program": "our DFT code", "known_error": "In our tests on 61 crystals, our DFT code and VASP agreed within 0.05 eV on a centre and 1 point on a share nine times in ten, but another choice of orbitals often changes a share by 10 to 60% of itself, and typically moves a centre by 0.1 eV, or by 0.3 for an early metal's d and 0.7 for a metal's p."}, "notes": ["Our DFT code projects the states on free atoms' orbitals, made orthogonal by Löwdin's method, and our own script averages over energy, so counts and shares are approximate.", "A shell's centre is the mean energy of the middle 80% of its filled states, over all its element's atoms, and its marks are the means around their 10% and 90% points. Its count includes its share of the bonds, so a formally empty shell has one too.", "Energies are from the Fermi level, and states are counted down to −17 eV. A shell may have gaps between its marks, so its centre is a mean and needn't be a level. Weight in a distant band can pull a mark far out, and the centre too.", "Densities of states are of both spins, and are converged to about 5%, except beside narrow peaks and in dips. Those at the Fermi level are averaged over about 0.1 eV, so beside a steep edge they take in its tail.", "The rest of the states lies in shells that aren't named, such as most elements' outer s, or in no orbital, as between the atoms. Most metals' empty p shells aren't projected on, so their neighbours' counts and shares take in part of that weight.", "These states are calculated without spin–orbit coupling, which would split Ta 5d."], "structure": {"cell": {"a": 6.012, "c": 4.896}, "sites": [["Ta", "8h", 0.1601, 0.6601, 0], ["Be", "4a", 0, 0, 0.25]], "relaxed_in": "r²SCAN", "starting_structure": "a calculated one from the Materials Project"}, "values": {"filled_shells": {"Ta 5d": {"electrons_per_atom": 3.9, "centre_eV": -1.79, "lower_mark_eV": -4.1, "upper_mark_eV": -0.4}}, "states_at_the_fermi_level_per_eV_per_atom": 0.58, "mean_states_per_eV_per_atom_in_ranges_from_the_fermi_level": {"−1.5 to 0 eV": 1.1, "−0.3 to 0 eV": 0.78, "0 to 0.3 eV": 0.46, "0 to 1.5 eV": 0.48}, "shares_at_the_fermi_level_percent": {"Ta 5d": 75, "the rest": 25}, "states_at_the_fermi_level_per_eV_per_atom_of_its_element": {"Ta 5d": 0.65}}, "ground_state": {"method": "r²SCAN", "program": "our DFT code", "energy_above_hull_meV_per_atom": 0, "magnetic_order": "none"}, "notes_on_the_results": {"notes": ["Within 1.5 eV of the Fermi level the density of states, per eV and atom and averaged over about 0.1 eV, is highest (1.55) at −0.70 eV. It stays above half of that from −2.18 to −0.12 eV, which reaches beyond those 1.5 eV. Within 1.5 eV of the Fermi level it is lowest (0.42) at +0.65 eV."]}, "run_times": {"this_property": ["Our DFT code, r²SCAN single point with density of states (6 atoms, 9×9×9 k-mesh, 17×17×17 k-mesh for the density of states): 8 s on 16 vCPUs (AMD EPYC)."]}}